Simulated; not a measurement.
{"formula": "Sr6Bi2AsN", "space_group": "P2_1/c", "property": "refractive index and optical absorption", "method": {"name": "r²SCAN+rVV10 by independent particles, moved to HSE06's gap, without excitons, local fields, phonons or spin–orbit coupling", "program": "dft", "known_error": "In our tests on 54 crystals with direct gaps over 1.2 eV, it missed the refractive index measured below the gap by 3% on average, while Abbe numbers were about a quarter too high, and absorption near the edge was often only half the measured."}, "notes": ["If p, d or f levels of Bi form a band edge, spin–orbit coupling mixes them, which can shrink the spread between polarisations.", "The onsets share the error of HSE06's gap. In our tests on 56 compounds of Tl, Pb or Bi, HSE06 without spin–orbit coupling missed the measured gap by 0.5 eV on average, and was usually too wide.", "The remaining notes are on the crystal's structure and ground state.", "Without spin–orbit coupling, the gap in r²SCAN+rVV10 of a compound of Pb, Bi or Po can be far wider than the real one, as it is in PbTe and Bi₂Te₃.", "With spin–orbit coupling a gap in r²SCAN+rVV10 is usually too narrow, so it needn't be nearer the real one than the gap without."], "caution": "Some of these results are doubtful; see the notes after them.", "structure": {"cell": {"a": 7.712, "b": 7.811, "c": 13.413, "beta": 124.97}, "sites": [["Sr", "4e", 0.2005, 0.0156, 0.2664], ["Sr", "4e", 0.2577, 0.691, 0.0351], ["Sr", "4e", 0.3454, 0.2218, 0.0344], ["Bi", "4e", 0.2584, 0.0401, 0.7503], ["As", "2a", 0, 0, 0], ["N", "2d", 0.5, 0, 0.5]], "relaxed_in": "r²SCAN+rVV10", "starting_structure": "a calculated one from the Alexandria database"}, "values": {"refractive_index_at_long_wavelengths": 2.99, "electronic_permittivity": 8.94, "refractive_index_at_589_nm": 3.66, "refractive_index_at_589_nm_by_polarisation": {"at 47° from a": 3.6, "along b": 3.65, "at 12° from c": 3.72}, "birefringence_at_long_wavelengths": 0.054, "birefringence_at_589_nm": 0.112, "abbe_number": null, "onset_of_direct_absorption_at_1_per_μm_eV": 1.1, "onset_above_band_gap_eV": 0.1, "onset_of_direct_absorption_at_10_per_μm_eV": 2.07, "direct_absorption_at_589_nm_per_μm": 11, "efficiency_of_an_ideal_solar_cell_0.5_μm_thick_by_direct_absorption_percent": 28.6}, "ground_state": {"method": "r²SCAN+rVV10", "program": "dft", "energy_above_hull_meV_per_atom": 50, "magnetic_order": "none"}, "notes_on_the_results": {"notes": ["Every transition is moved up by 0.10 eV, which makes the least direct gap 1.00 eV, as in HSE06. That is also its band gap.", "The transition across r²SCAN+rVV10's least direct gap, at Γ, is allowed: its Kane energy 2|p|²/m is 4.11 eV, as a mean over polarisations. That is summed over the 2 transitions within about 0.03 eV of the lowest. Another strong transition lies only 0.08 eV higher, and isn't counted.", "Some polarisation reaches 1 per μm at 1.06 eV, and at 1.15 eV all of them do, a spread of 0.09 eV. The first polarisation lies along b and the last along a, 90° apart.", "Up to 8 eV, the mean ε₂, smoothed by 0.1 eV, has a peak of 15 at 2.9 eV.", "Light of 589 nm lies above the direct gap, so the index there is the real part of a complex one, which we haven't tested and which can change fast with the wavelength. The mean index rises by 0.5531 from 656 to 486 nm, for an Abbe number of 4.8, which doesn't count, since the crystal absorbs at or near those wavelengths.", "Sunlight (AM1.5G) offers 48.1 mA/cm² above the band gap of 1.00 eV, of which a film 500 nm thick on a mirror, with no reflection at its front, absorbs 43.7. With only the radiative loss of a perfect absorber with that gap, a film's efficiency would be 28.6%.", "Spin–orbit coupling, which is left out, narrows the least direct gap by 0.28 eV, and may move the onsets by as much."]}, "run_times": {"this_property": ["HSE06 single point with band energies (20 atoms, 24 k-points, bands at 4 k-points): 39 s on 32 vCPUs (AMD EPYC).", "r²SCAN+rVV10 single point with independent-particle optics (20 atoms, 60 k-points, 284 bands, k·p interpolation between the k-points): 78 s on 16 vCPUs (AMD EPYC).", "r²SCAN+rVV10 single point with independent-particle optics (20 atoms, 60 k-points, 1 k-point for the optics, 93 empty bands): 38 s on 16 vCPUs (AMD EPYC).", "Together these used 52 vCPU-minutes."]}}